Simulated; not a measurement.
{"material": "monolayer MoS₂ on Re(0001)", "family": "contacts to monolayer semiconductors", "design": {"channel": "MoS2", "contact": "Re", "face": null}, "system": "monolayer MoS₂ on Re(0001)", "channel": "MoS₂", "contact": "Re", "contact_structure": "hcp", "contact_face": "(0001)", "method": "One unstrained sheet on a slab of the contact, relaxed in r²SCAN+rVV10 by our DFT code, with 0.1 eV of Gaussian smearing, from a structure that the learned potential PET-MAD had chosen and relaxed. The free sheet's HSE06 band edges, with spin–orbit shifts from r²SCAN in VASP, are placed by the electrostatic potential at the sheet's innermost atoms. The values are the cells' weighted mean.", "check_against_measurements": {"summary": "Against published spectra of 18 monolayers on clean conductors (such as those of Bruix et al.), hole barriers were 0.20 eV off (root mean square, and 0.64 at worst), and the change from one channel to another 0.13 eV off, while three monolayer transistors' electron barriers (Xing et al. and Liu et al.) were 0.16 to 0.63 eV under the calculated ones. The change from one contact to another is much less sure: in those spectra it was 0.23 eV off, no better than predicting no change (0.20), and in devices, mostly of thicker flakes that were calculated as one sheet, it was 0.34 eV off against 0.42, a gain that rests on one laboratory's series, with only 5 of 14 large calculated changes measured at half their size or more. One more measured contact gave no result, as its relaxation didn't settle. A later comparison, with one spectrum each of MoSSe, WSSe, PtTe₂, phosphorene, arsenene and PbI₂ (such as that of Sakano et al.), was worse: their hole barriers were 0.38 eV off (0.73 for phosphorene), and a change of channel 0.41 eV, against 0.73 for predicting none. Beyond those, only the dichalcogenides of Mo and W, PtSe₂, InSe and GaSe were compared. The other properties, the metallic compounds and most of the other contacts weren't.", "properties": {"electron barrier": {"bar": "missed, with an error of 0.23 eV in a change of contact in spectra, against 0.20 for predicting no change, though it met the bar in devices and, over all the spectra, for a change of channel", "least_change_taken_as_resolved": "0.45 eV"}, "hole barrier": {"bar": "missed, with an error of 0.23 eV in a change of contact in spectra, against 0.20 for predicting no change, though it met the bar in devices and, over all the spectra, for a change of channel", "least_change_taken_as_resolved": "0.45 eV"}}, "failed": {"a barrier's change between two contacts, against spectra": "an error in a change of 0.23 eV, against a bar of 0.40 and 0.20 for predicting no change, though it beat that against devices"}}, "limits": "This is an ideal, clean and static contact to an undoped sheet, unlike a metal that is evaporated straight onto one. The free sheet's edges are moved rigidly, which leaves out the contact's screening of the gap and the mixing of their states. Barriers read from transistors can be far lower. Only pure Fe, Co and Ni have spin, and no charge density wave is looked for. The sheet can shift one thin slab's work function by up to about 0.3 eV.", "caution": "Some of these results are doubtful; see the notes after them.", "definitions": "The electron barrier is the sheet's conduction edge less the Fermi level, and the hole barrier the Fermi level less its valence edge. The spacing is between the two facing planes of atoms. The work of separation parts the two without letting either relax.", "free_sheet": {"structure": "2H", "lattice_A": [3.172, 3.172], "ionisation_energy_eV": 6.305, "electron_affinity_eV": 4.228}, "values": {"electron_barrier_eV": 0.58, "hole_barrier_eV": 1.497, "work_function_of_slab_underside_eV": 5.058, "vacuum_level_change_on_adding_sheet_eV": -0.337, "rigid_work_of_separation_J_per_m2": 1.683, "spacing_between_outer_planes_A": 2.366}, "cells": [{"contact_thickness": "4 planes", "contact_strains": [-0.0016, -0.0016], "area_A2": 26.15, "weight": 0.5, "values": {"electron_barrier_eV": 0.563, "hole_barrier_eV": 1.515, "work_function_of_slab_underside_eV": 5.063, "vacuum_level_change_on_adding_sheet_eV": -0.362, "rigid_work_of_separation_J_per_m2": 1.699, "spacing_between_outer_planes_A": 2.361}, "largest_force_eV_per_A": 0.025, "structure_from_learned_potential": {"cell_A": [[0.0, 5.495, 0.0], [-4.758, -2.747, 0.0], [0.0, 0.0, 26.083]], "symbols": ["Mo", "S", "S", "Mo", "S", "S", "Mo", "S", "S", "Re", "Re", "Re", "Re", "Re", "Re", "Re", "Re", "Re", "Re", "Re", "Re", "Re", "Re", "Re", "Re"], "positions_A": [[-7.93, -0.001, 17.548], [-7.964, 1.848, 19.083], [-7.838, 1.78, 15.917], [-4.759, -0.004, 17.467], [-4.758, 1.793, 19.081], [-4.762, 1.936, 15.918], [-6.347, 2.748, 17.55], [-6.313, 4.598, 19.084], [-6.434, 4.522, 15.918], [-0.001, 2.746, 13.488], [-2.298, 1.417, 13.577], [-0.004, -0.094, 13.578], [-2.457, -1.325, 13.579], [-3.965, -1.374, 11.43], [-1.586, 0.0, 11.43], [-3.965, 1.374, 11.43], [-1.586, 2.747, 11.43], [0.0, 2.747, 9.122], [-2.379, 1.374, 9.122], [0.0, 0.0, 9.122], [-2.379, -1.374, 9.122], [-3.965, -1.374, 7.0], [-1.586, 0.0, 7.0], [-3.965, 1.374, 7.0], [-1.586, 2.747, 7.0]]}, "structure_after_dft": {"cell_A": [[0.0, 5.495, 0.0], [-4.758, -2.747, 0.0], [0.0, 0.0, 26.083]], "symbols": ["Mo", "S", "S", "Mo", "S", "S", "Mo", "S", "S", "Re", "Re", "Re", "Re", "Re", "Re", "Re", "Re", "Re", "Re", "Re", "Re", "Re", "Re", "Re", "Re"], "positions_A": [[-7.932, -0.002, 17.516], [-7.967, 1.846, 19.032], [-7.84, 1.783, 15.902], [-4.76, -0.002, 17.405], [-4.757, 1.791, 19.032], [-4.766, 1.933, 15.902], [-6.346, 2.746, 17.527], [-6.314, 4.599, 19.032], [-6.433, 4.52, 15.902], [-0.0, 2.747, 13.48], [-2.317, 1.409, 13.56], [-0.0, -0.072, 13.56], [-2.442, -1.338, 13.561], [-3.965, -1.374, 11.45], [-1.586, 0.0, 11.45], [-3.965, 1.374, 11.45], [-1.586, 2.747, 11.45], [0.0, 2.747, 9.113], [-2.379, 1.374, 9.113], [0.0, 0.0, 9.113], [-2.379, -1.374, 9.113], [-3.965, -1.374, 7.029], [-1.586, 0.0, 7.029], [-3.965, 1.374, 7.029], [-1.586, 2.747, 7.029]]}}, {"contact_thickness": "5 planes", "contact_strains": [-0.0016, -0.0016], "area_A2": 26.15, "weight": 0.5, "values": {"electron_barrier_eV": 0.598, "hole_barrier_eV": 1.48, "work_function_of_slab_underside_eV": 5.053, "vacuum_level_change_on_adding_sheet_eV": -0.313, "rigid_work_of_separation_J_per_m2": 1.667, "spacing_between_outer_planes_A": 2.37}, "largest_force_eV_per_A": 0.018, "structure_from_learned_potential": {"cell_A": [[0.0, 5.495, 0.0], [-4.758, -2.747, 0.0], [0.0, 0.0, 28.333]], "symbols": ["Mo", "S", "S", "Mo", "S", "S", "Mo", "S", "S", "Re", "Re", "Re", "Re", "Re", "Re", "Re", "Re", "Re", "Re", "Re", "Re", "Re", "Re", "Re", "Re", "Re", "Re", "Re", "Re"], "positions_A": [[-3.172, 0.0, 19.796], [-3.206, 1.849, 21.333], [-3.081, 1.781, 18.166], [-0.001, -0.003, 19.717], [-0.0, 1.795, 21.331], [-0.004, 1.937, 18.168], [-1.59, 2.749, 19.8], [-1.556, 4.599, 21.333], [-1.677, 4.523, 18.167], [-0.004, 2.653, 15.822], [-2.458, 1.423, 15.823], [-0.002, -0.001, 15.731], [-2.298, -1.329, 15.821], [-3.965, -1.374, 13.671], [-1.586, 0.0, 13.671], [-3.965, 1.374, 13.671], [-1.586, 2.747, 13.671], [0.0, 2.747, 11.398], [-2.379, 1.374, 11.398], [0.0, 0.0, 11.398], [-2.379, -1.374, 11.398], [-3.965, -1.374, 9.127], [-1.586, 0.0, 9.127], [-3.965, 1.374, 9.127], [-1.586, 2.747, 9.127], [0.0, 2.747, 7.0], [-2.379, 1.374, 7.0], [0.0, 0.0, 7.0], [-2.379, -1.374, 7.0]]}, "structure_after_dft": {"cell_A": [[0.0, 5.495, 0.0], [-4.758, -2.747, 0.0], [0.0, 0.0, 28.333]], "symbols": ["Mo", "S", "S", "Mo", "S", "S", "Mo", "S", "S", "Re", "Re", "Re", "Re", "Re", "Re", "Re", "Re", "Re", "Re", "Re", "Re", "Re", "Re", "Re", "Re", "Re", "Re", "Re", "Re"], "positions_A": [[-3.172, -0.0, 19.779], [-3.208, 1.85, 21.291], [-3.078, 1.78, 18.16], [-0.0, -0.001, 19.662], [0.001, 1.791, 21.291], [-0.004, 1.938, 18.16], [-1.587, 2.747, 19.784], [-1.553, 4.6, 21.291], [-1.678, 4.522, 18.16], [0.0, 2.665, 15.816], [-2.451, 1.414, 15.816], [-0.0, -0.0, 15.712], [-2.308, -1.332, 15.816], [-3.965, -1.374, 13.667], [-1.586, 0.0, 13.667], [-3.965, 1.374, 13.667], [-1.586, 2.747, 13.667], [0.0, 2.747, 11.403], [-2.379, 1.374, 11.403], [0.0, 0.0, 11.403], [-2.379, -1.374, 11.403], [-3.965, -1.374, 9.144], [-1.586, 0.0, 9.144], [-3.965, 1.374, 9.144], [-1.586, 2.747, 9.144], [0.0, 2.747, 7.025], [-2.379, 1.374, 7.025], [0.0, 0.0, 7.025], [-2.379, -1.374, 7.025]]}}], "notes_on_the_results": {"notes": ["the sheet is chemically bound, by over 1 J/m², so mixed states may lie in its gap, and the barriers only say where the free sheet's edges would lie"]}, "run_times": ["starting structure from the learned potential PET-MAD, 2 runs (25 to 29 atoms): 31 s each on 16 vCPUs (AMD EPYC).", "r²SCAN+rVV10 relaxation in our DFT code, 2 runs (25 to 29 atoms): 68 to 151 s each on 16 vCPUs (AMD EPYC, Intel Xeon).", "r²SCAN+rVV10 single point in our DFT code, 2 runs (25 to 29 atoms): 44 to 59 s each on 16 vCPUs (AMD EPYC).", "r²SCAN+rVV10 single points on the whole and its two parts in our DFT code, 2 runs (25 to 29 atoms): 64 s each on 16 vCPUs (Intel Xeon)."]}